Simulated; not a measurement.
{"formula": "YTaS4", "space_group": "C2/c", "property": "band gap under pressure", "method": {"name": "r²SCAN+rVV10, from cells of slightly less and more volume with the shape and atoms relaxed, at 0 K", "program": "dft", "known_error": "In our tests of r²SCAN on nine mostly stiff crystals without moments, the gap's dE/d ln V was on average 1.0 eV from the measured one and its dE/dP 7 meV per GPa, though a soft crystal's error per GPa can be many times that."}, "notes": ["The slopes leave out spin–orbit coupling, which can change them.", "The remaining notes are on the crystal's structure and ground state.", "The gap in r²SCAN+rVV10 is typically 20 to 30% too narrow, by our tests."], "caution": "The crystal's structure or ground state is in some doubt; see the notes after the results.", "values": {"gap_slope_with_pressure_meV_per_GPa": null, "gap_slope_with_log_volume_eV": null, "least_direct_gap_slope_with_log_volume_eV": null, "hydrostatic_bulk_modulus_GPa": null}, "structure": {"cell": {"a": 7.605, "b": 14.973, "c": 6.235, "beta": 126.19}, "sites": [["Y", "4e", 0, 0.0881, 0.25], ["Ta", "4e", 0, 0.588, 0.25], ["S", "8f", 0.2315, 0.4546, 0.226], ["S", "8f", 0.211, 0.3093, 0.7364]], "relaxed_in": "r²SCAN+rVV10", "starting_structure": "a calculated one from the Alexandria database"}, "ground_state": {"method": "r²SCAN+rVV10", "program": "dft", "energy_above_hull_meV_per_atom": 92, "band_gap_eV": 1.79, "band_gap_with_spin_orbit_eV": 1.78, "magnetic_order": "none"}, "notes_on_the_results": {"notes": ["Under pressure the stress doesn't follow the strain smoothly, as happens near a transition, so the numbers that follow may be far off, and don't count as results. With 2% less and more volume (steps of 0.02 in ln V), and the shape and atoms relaxed, the pressure changes by +0.15 and −0.29 GPa, which is a bulk modulus of 11.1 GPa. Each 1% of volume changes a by −0.11%, b by 0.96% and c by 0.16%, and the angles too. The r²SCAN+rVV10 gap changes by −83 meV when squeezed and by +105 meV when stretched. Those make no single slope. The squeezed side alone gives a dE/d ln V of 4.14 eV and the stretched side 5.25, and neither counts as a result. The least direct gap changes by −94 meV when squeezed and by +80 meV when stretched. Those make no single slope. The squeezed side alone gives a dE/d ln V of 4.68 eV and the stretched side 3.99, and neither counts as a result.", "The remaining notes are on the crystal's structure and ground state.", "The crystal's relaxation moved far from the starting structure."]}, "run_times": {"this_property": ["r²SCAN+rVV10 relaxation in a fixed cell, 9 runs (12 atoms, 128 k-points): from 8 s (1 step) to 30 s (6 steps) on 16 vCPUs (AMD EPYC), summing to 2.8 min.", "r²SCAN+rVV10 single point with band energies, 3 runs (12 atoms, 36 k-points, bands at 51 k-points): 7 s each on 16 vCPUs (AMD EPYC), summing to 21 s.", "Together these used 51 vCPU-minutes."]}}